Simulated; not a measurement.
{"formula": "ScAm3O6", "space_group": "R-3", "property": "electric field gradients and quadrupole couplings", "method": {"name": "r²SCAN", "program": "dft", "known_error": "In our tests on 74 crystals, none a known magnet or with a U, 83 quadrupole couplings lay typically 10% from the measured ones, but small ones can be far off, and in four salts with nearly degenerate d orbitals Fe's Mössbauer splittings were mostly 1.6 to 3 times too large."}, "notes": ["The gradients are for atoms at rest. Vzz is the tensor's principal value of largest size. A coupling is the size of eQVzz/h, for the isotope's tabulated quadrupole moment Q (Stone, IAEA, INDC(NDS)-0833, 2021). A site's number counts its element's sites in the structure's order.", "Spin–orbit coupling is left out, which can move the gradients at and beside Am. In our tests it moved some heavy elements' by next to nothing, and Bi's in Bi₂Se₃ by over half.", "The gradients are those of the magnetic state, whose order, uneven filling of the orbitals or slight distortion can give a site a gradient or an asymmetry that the structure's symmetry forbids. Where it makes a site's atoms differ, the largest is given. An NQR line leaves out the hyperfine field of that order, which would split it.", "The remaining notes are on the crystal's structure and ground state.", "Nearly all the compounds of Am from which the hull is built are copies of like elements' compounds, so a missing competing phase is likelier than usual.", "A partly filled 5f shell has several states in r²SCAN, and a calculation can end in one that is up to 0.1 eV per atom above the lowest, with another gap and another ranking of the magnetic orders. In our tests against measurement, r²SCAN bound trivalent americium too weakly, by about 0.8 eV for each Am atom, and tetravalent by 0.4. So it can make americium divalent where it really isn't.", "The ground state's moments on americium are the spins alone, without the orbital moments that spin–orbit coupling brings. In trivalent americium, the usual kind, the orbital moment cancels the spin, so americium may really have no moment.", "r²SCAN puts the filled 5f levels of americium too high and the empty ones too low, so the real gap may be much wider than r²SCAN's, as it was by 1.5 to 2 eV in our tests of three dioxides.", "With spin–orbit coupling a gap in r²SCAN is usually too narrow, so it needn't be nearer the real one than the gap without.", "r²SCAN can choose the wrong magnetic order, or give one to a crystal that really has none."], "structure": {"cell": {"a": 9.789, "c": 11.099}, "sites": [["Sc", "3a", 0, 0, 0], ["Sc", "3b", 0, 0, 0.5], ["Am", "18f", 0.0437, 0.2663, 0.2021], ["O", "18f", 0.0315, 0.1856, 0.8841], ["O", "18f", 0.0364, 0.2073, 0.4054]], "relaxed_in": "r²SCAN", "starting_structure": "a guess, made by putting other elements into another crystal's structure, with its cell estimated from like compounds, by learned potentials and a fit to DFT's volumes"}, "values": {"sites": {"Sc1": {"Vzz_1e21_V_per_m2": -1.0, "asymmetry": 0.0, "Vzz_axis": "along c", "isotope": "45Sc", "quadrupole_coupling_size_MHz": 5.32, "highest_NQR_line_MHz": 1.14}, "Sc2": {"Vzz_1e21_V_per_m2": 3.62, "asymmetry": 0.0, "Vzz_axis": "along c", "isotope": "45Sc", "quadrupole_coupling_size_MHz": 19.3, "highest_NQR_line_MHz": 4.13}, "Am": {"Vzz_1e21_V_per_m2": null}, "O1": {"Vzz_1e21_V_per_m2": 0.4, "asymmetry": 0.46, "isotope": "17O", "quadrupole_coupling_size_MHz": 0.247, "highest_NQR_line_MHz": 0.071}, "O2": {"Vzz_1e21_V_per_m2": -0.9, "asymmetry": 0.22, "isotope": "17O", "quadrupole_coupling_size_MHz": 0.556, "highest_NQR_line_MHz": 0.165}}}, "ground_state": {"method": "r²SCAN", "program": "dft", "energy_above_hull_meV_per_atom": 36, "magnetic_order": "ferromagnetic"}, "notes_on_the_results": {"notes": ["In 10²¹ V/m², Vzz comes out as −25.1 (asymmetry 0.26) at Am. That isn't given as a value, since the f shell may be partly filled, and this calculation can't be relied on for which of its orbitals are filled."]}, "run_times": {"this_property": ["r²SCAN single point with electric field gradients (20 atoms, 128 k-points, spin-polarised): 52 s on 16 vCPUs (Intel Xeon)."]}}